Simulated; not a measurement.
{"material": "amorphous P₀.₇Si₀.₃O₂.₃₅ on GaN", "family": "amorphous insulators on GaN and silicon carbide", "design": {"channel": "GaN", "host": "P", "guest": "Si", "share": 0.3, "nitrogen": 0}, "what": "one cell of amorphous P₀.₇Si₀.₃O₂.₃₅", "formula": "O80P24Si10", "method": "Quenched from the melt with the learned potential PET-MAD, which also gave the vibrations, and relaxed with its cell in r²SCAN (our DFT code). The gap with vibrations is from one snapshot, so its difference from the gap at rest is noisy. A gap is at Γ. It passes over one filled level for every 20 anions, and up to as many empty ones that are spread over fewer than ten atoms. The optical permittivity is from r²SCAN in VASP.", "check_against_measurements": {"summary": "Barriers for holes were compared with 18 photoemission values from three groups, mostly of simple oxides on GaN. A change of insulator within one group's values was 0.63 eV off, against 1.03 eV for predicting no change, but among the metal oxides alone it was hardly better than predicting no change. Barriers for electrons failed the same check (1.6 eV off, no better than no change), and oxynitrides, the interface's own dipole and the other properties are unchecked.", "properties": {"barrier for holes": {"bar": "missed, with an error in a change of 0.63 eV, where 0.5 was allowed and predicting no change gives 1.03", "least_change_taken_as_resolved": "0.65 eV"}}, "failed": {"barrier for electrons": "an error in a change of 1.63 eV, against a bar of 0.50 and 1.60 for predicting no change"}}, "known_limit": "Against 12 measured cases on GaN and SiC, ten of this method's conduction edges were within about 0.8 eV, as often high as low. MgO's was about 3 eV too low, and that of an oxide of Al and Ti 1.5 eV too high. So a change in the barrier for electrons between insulators was no better than predicting none.", "caveats": ["By our own rule, a cell is partly crystallised if its cations' strongest Bragg peak is over half a perfect crystal's. Glassy ones have 0.15 to 0.4 of it, and some lie between.", "The hybrid's gaps of these glasses can miss those of real films by about 2 eV either way. Silica's is 9.9 eV against a measured 8.9 (Afanas'ev and Stesmans, 2000), and MgO's barriers on GaN are 2.3 eV for holes and 0.1 for electrons, against a measured 1.2 and 2.8 (Supardan and colleagues, 2019)."], "quench_ps": 13.8, "partly_crystallised": false, "density_g_cm3": 2.19, "optical_permittivity_zz": 2.144, "gap_ev": {"r2scan": 5.34, "hse06": 6.472, "dielectric_dependent_pbe0": 9.534, "dielectric_dependent_pbe0_with_vibrations": 8.986}, "cations": {"P": {"anions_around": 4.0, "median_bond_angstrom": 1.564}, "Si": {"anions_around": 4.5, "median_bond_angstrom": 1.642}}, "largest_force_left_ev_angstrom": 0.05, "structure_from_learned_potential": {"lattice_angstrom": [[12.507, 0.0, 0.0], [0.0, 12.507, 0.0], [0.0, 0.0, 12.507]], "sites_fractional": [["P", 0.4825, 0.646, 0.6058], ["O", 0.5588, 0.9694, 0.9046], ["O", 0.9765, 0.8696, 0.245], ["O", 0.4893, 0.3969, 0.6807], ["O", 0.5827, 0.4175, 0.4848], ["O", 0.3251, 0.682, 0.8501], ["P", 0.258, 0.4623, 0.2853], ["P", 0.7997, 0.2705, 0.3821], ["O", 0.1198, 0.6575, 0.8574], ["O", 0.8162, 0.6461, 0.9075], ["O", 0.5989, 0.1198, 0.2404], ["O", 0.8952, 0.1844, 0.7817], ["O", 0.4184, 0.2493, 0.995], ["O", 0.4822, 0.7975, 0.8115], ["O", 0.9562, 0.7677, 0.8173], ["O", 0.5509, 0.3303, 0.8707], ["O", 0.4602, 0.752, 0.566], ["O", 0.5893, 0.3436, 0.072], ["O", 0.7428, 0.1058, 0.6009], ["O", 0.4957, 0.1737, 0.4106], ["P", 0.8848, 0.8689, 0.1759], ["P", 0.3092, 0.287, 0.9443], ["O", 0.3026, 0.6869, 0.0623], ["O", 0.9595, 0.7164, 0.563], ["P", 0.5436, 0.2806, 0.9875], ["P", 0.2962, 0.5599, 0.078], ["O", 0.0491, 0.3623, 0.4612], ["O", 0.768, 0.7701, 0.7535], ["O", 0.0303, 0.5561, 0.4907], ["O", 0.7535, 0.3899, 0.3679], ["O", 0.3999, 0.3221, 0.5121], ["O", 0.1912, 0.9928, 0.8549], ["O", 0.6398, 0.7826, 0.0803], ["O", 0.0164, 0.2466, 0.6308], ["Si", 0.2298, 0.6824, 0.9438], ["Si", 0.455, 0.9195, 0.8467], ["O", 0.8622, 0.2314, 0.2934], ["O", 0.2243, 0.3474, 0.2513], ["O", 0.6144, 0.6187, 0.6017], ["P", 0.5887, 0.1981, 0.324], ["P", 0.1188, 0.4682, 0.4728], ["O", 0.4618, 0.6202, 0.7257], ["Si", 0.4134, 0.0964, 0.6736], ["O", 0.3614, 0.4733, 0.3382], ["O", 0.3595, 0.9189, 0.9345], ["O", 0.209, 0.554, 0.9855], ["Si", 0.6396, 0.0687, 0.9057], ["P", 0.6544, 0.0662, 0.6648], ["O", 0.925, 0.4417, 0.6109], ["O", 0.6557, 0.1091, 0.7834], ["P", 0.2751, 0.2262, 0.2481], ["P", 0.7162, 0.6576, 0.5444], ["Si", 0.9459, 0.5733, 0.5917], ["Si", 0.6259, 0.4141, 0.363], ["O", 0.5137, 0.6264, 0.9198], ["P", 0.4489, 0.6796, 0.8405], ["O", 0.3447, 0.3506, 0.8409], ["O", 0.3914, 0.4933, 0.0715], ["Si", 0.958, 0.3333, 0.5508], ["P", 0.3878, 0.2093, 0.4616], ["P", 0.2373, 0.9267, 0.9632], ["O", 0.0988, 0.1641, 0.794], ["P", 0.7266, 0.77, 0.155], ["O", 0.8544, 0.2779, 0.4947], ["O", 0.2012, 0.4622, 0.5552], ["O", 0.0456, 0.8983, 0.5538], ["O", 0.7545, 0.0342, 0.9579], ["O", 0.6047, 0.5265, 0.3013], ["O", 0.2318, 0.5396, 0.1882], ["O", 0.7258, 0.7797, 0.5548], ["O", 0.8095, 0.5961, 0.5894], ["O", 0.3863, 0.2285, 0.2113], ["O", 0.0076, 0.051, 0.6652], ["O", 0.1916, 0.8134, 0.9431], ["O", 0.1559, 0.4962, 0.3564], ["O", 0.8851, 0.9545, 0.0825], ["Si", 0.7575, 0.8565, 0.657], ["O", 0.8695, 0.9148, 0.6388], ["O", 0.1569, 0.7429, 0.4914], ["O", 0.6625, 0.9378, 0.6829], ["O", 0.5413, 0.0812, 0.6202], ["O", 0.8495, 0.758, 0.1158], ["O", 0.2697, 0.1061, 0.7081], ["O", 0.269, 0.1701, 0.8989], ["O", 0.42, 0.9849, 0.7426], ["O", 0.2278, 0.3324, 0.0116], ["O", 0.3677, 0.1278, 0.5499], ["O", 0.4365, 0.5459, 0.548], ["O", 0.2922, 0.2113, 0.3894], ["O", 0.5688, 0.3189, 0.2969], ["O", 0.211, 0.9828, 0.0603], ["O", 0.9491, 0.9985, 0.896], ["P", 0.0465, 0.6922, 0.7711], ["P", 0.2087, 0.1073, 0.8113], ["O", 0.7641, 0.8729, 0.2253], ["O", 0.5945, 0.1661, 0.9754], ["O", 0.7185, 0.6716, 0.2352], ["O", 0.9187, 0.0379, 0.478], ["P", 0.6312, 0.645, 0.3229], ["O", 0.1053, 0.7631, 0.688], ["P", 0.0696, 0.7741, 0.5599], ["P", 0.953, 0.9824, 0.5729], ["Si", 0.4745, 0.4201, 0.5546], ["P", 0.8579, 0.9659, 0.9591], ["O", 0.1882, 0.1533, 0.2237], ["O", 0.4445, 0.2005, 0.7441], ["O", 0.7139, 0.6313, 0.4241], ["O", 0.9938, 0.5957, 0.7166], ["P", 0.9914, 0.1644, 0.7212], ["O", 0.6892, 0.2067, 0.4055], ["O", 0.5476, 0.7221, 0.3407], ["Si", 0.4586, 0.3216, 0.7797], ["P", 0.8354, 0.7479, 0.8573], ["O", 0.8121, 0.8506, 0.9261]]}, "structure_after_r2scan": {"lattice_angstrom": [[12.021, -0.111, -0.7], [-0.111, 12.21, -0.03], [-0.7, -0.03, 11.947]], "sites_fractional": [["P", 0.4799, 0.6517, 0.6208], ["O", 0.6025, 0.9874, 0.9181], ["O", 0.9255, 0.8012, 0.2657], ["O", 0.462, 0.4005, 0.6551], ["O", 0.5413, 0.4316, 0.4713], ["O", 0.3646, 0.6863, 0.8846], ["P", 0.2374, 0.4555, 0.3091], ["P", 0.7711, 0.2681, 0.3458], ["O", 0.1615, 0.6721, 0.844], ["O", 0.8847, 0.6866, 0.9397], ["O", 0.5557, 0.117, 0.1899], ["O", 0.9137, 0.0733, 0.7695], ["O", 0.4345, 0.2786, 0.0008], ["O", 0.5294, 0.7955, 0.8421], ["O", 0.001, 0.8044, 0.8203], ["O", 0.5532, 0.3551, 0.8612], ["O", 0.4663, 0.7679, 0.6009], ["O", 0.6174, 0.3811, 0.0738], ["O", 0.757, 0.1395, 0.596], ["O", 0.4701, 0.1311, 0.3752], ["P", 0.84, 0.8559, 0.1931], ["P", 0.3149, 0.2934, 0.9355], ["O", 0.342, 0.6779, 0.1008], ["O", 0.9747, 0.6842, 0.5135], ["P", 0.5626, 0.3115, 0.9858], ["P", 0.3017, 0.5569, 0.115], ["O", 0.0706, 0.341, 0.5022], ["O", 0.7973, 0.7864, 0.7636], ["O", 0.0927, 0.5301, 0.5816], ["O", 0.718, 0.3831, 0.3677], ["O", 0.4008, 0.2836, 0.4901], ["O", 0.1993, 0.9835, 0.8692], ["O", 0.5488, 0.8408, 0.0936], ["O", 0.9672, 0.2436, 0.6556], ["Si", 0.2638, 0.6872, 0.9661], ["Si", 0.4941, 0.9216, 0.8585], ["O", 0.8129, 0.2509, 0.239], ["O", 0.1938, 0.3469, 0.2608], ["O", 0.611, 0.6143, 0.6065], ["P", 0.5529, 0.1808, 0.2911], ["P", 0.1484, 0.4455, 0.514], ["O", 0.4802, 0.6155, 0.7482], ["Si", 0.4262, 0.0851, 0.6661], ["O", 0.3497, 0.4548, 0.3783], ["O", 0.3905, 0.9242, 0.9336], ["O", 0.212, 0.5655, 0.0071], ["Si", 0.6738, 0.0993, 0.9159], ["P", 0.6761, 0.0906, 0.6631], ["O", 0.9072, 0.4428, 0.5771], ["O", 0.6831, 0.1363, 0.7869], ["P", 0.2211, 0.2096, 0.2318], ["P", 0.7041, 0.66, 0.5427], ["Si", 0.9516, 0.5713, 0.5919], ["Si", 0.5838, 0.409, 0.3529], ["O", 0.5627, 0.6188, 0.9532], ["P", 0.4904, 0.6759, 0.8685], ["O", 0.3369, 0.351, 0.8227], ["O", 0.3811, 0.4686, 0.128], ["Si", 0.9459, 0.3222, 0.5452], ["P", 0.3726, 0.1726, 0.4404], ["P", 0.2765, 0.9328, 0.9825], ["O", 0.1103, 0.1488, 0.7717], ["P", 0.6508, 0.8034, 0.1551], ["O", 0.8626, 0.2606, 0.4511], ["O", 0.2643, 0.4161, 0.56], ["O", 0.0439, 0.8807, 0.4977], ["O", 0.7989, 0.0792, 0.9796], ["O", 0.5707, 0.5198, 0.2767], ["O", 0.2263, 0.5501, 0.2218], ["O", 0.7083, 0.7861, 0.5553], ["O", 0.8116, 0.6093, 0.5898], ["O", 0.3252, 0.2119, 0.1809], ["O", 0.0206, 0.0554, 0.5968], ["O", 0.2249, 0.8156, 0.98], ["O", 0.1476, 0.4919, 0.3907], ["O", 0.879, 0.9591, 0.1299], ["Si", 0.7715, 0.8651, 0.6546], ["O", 0.8901, 0.8983, 0.6124], ["O", 0.1782, 0.7289, 0.4708], ["O", 0.6943, 0.9619, 0.6841], ["O", 0.554, 0.0954, 0.6121], ["O", 0.7624, 0.7848, 0.0958], ["O", 0.2793, 0.0733, 0.7051], ["O", 0.2909, 0.1648, 0.8968], ["O", 0.4563, 0.9748, 0.7386], ["O", 0.2221, 0.3347, 0.9877], ["O", 0.3612, 0.0885, 0.5337], ["O", 0.4095, 0.5679, 0.5493], ["O", 0.2591, 0.1703, 0.3679], ["O", 0.5222, 0.3051, 0.284], ["O", 0.274, 0.9974, 0.0827], ["O", 0.0109, 0.0397, 0.998], ["P", 0.0676, 0.7123, 0.7658], ["P", 0.2236, 0.0914, 0.8083], ["O", 0.7242, 0.8855, 0.2442], ["O", 0.6166, 0.1962, 0.9768], ["O", 0.6443, 0.6913, 0.2196], ["O", 0.8816, 0.002, 0.4234], ["P", 0.58, 0.6402, 0.3143], ["O", 0.1115, 0.7699, 0.663], ["P", 0.0827, 0.7593, 0.5252], ["P", 0.9491, 0.9628, 0.522], ["Si", 0.4139, 0.4269, 0.5204], ["P", 0.8987, 0.0018, 0.0072], ["O", 0.1103, 0.1629, 0.2017], ["O", 0.4458, 0.1985, 0.7379], ["O", 0.686, 0.6354, 0.4151], ["O", 0.9858, 0.619, 0.7235], ["P", 0.9905, 0.1266, 0.7018], ["O", 0.6709, 0.1859, 0.3721], ["O", 0.4858, 0.6977, 0.3488], ["Si", 0.4513, 0.3279, 0.7608], ["P", 0.8832, 0.7847, 0.8731], ["O", 0.8603, 0.897, 0.9277]]}, "run_times": ["r²SCAN and HSE06 on the channel's crystal in our DFT code (4 atoms): 11 s on 16 vCPUs (Intel Xeon).", "melt, quench and vibrations of the glass with PET-MAD, 6 runs (114 atoms): 2,326 to 2,442 s each on 4 vCPUs (AMD EPYC).", "r²SCAN relaxation of the glass in our DFT code, 5 runs (114 atoms): 423 to 877 s each on 16 vCPUs (AMD EPYC, Intel Xeon).", "levels of the glass in our DFT code, once with HSE06 and twice with dielectric-dependent PBE0, 5 runs (114 atoms): 280 to 1,039 s each on 16 vCPUs (AMD EPYC, Intel Xeon).", "r²SCAN relaxation of the glass in our DFT code, with no result: 3,830 s on 16 vCPUs (AMD EPYC).", "melt and quench of the insulator on the channel with PET-MAD, 10 runs (291 atoms): 1,271 to 1,742 s each on 16 vCPUs (AMD EPYC).", "r²SCAN relaxation of the stack in our DFT code, 10 runs (381 atoms): 767 to 1,424 s each on 16 vCPUs (Intel Xeon)."]}